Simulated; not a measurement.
{"formula": "AgCuIn2Se4", "space_group": "I-42m", "property": "quasiparticle band gap", "method": {"name": "G₀W₀ from HSE06 with the DFT code's correction for the incomplete basis, without phonons or spin–orbit coupling", "program": "The DFT code, with the basis correction from", "known_error": "In our tests on 40 compounds of Cu, G₀W₀ from HSE06 with the basis correction and the self-energy's diagonal alone missed 27 measured band gaps by 0.2 eV on average (by 5% in the median) and by 0.9 at worst, and was too wide in 20 and too narrow in 7. It lay from 0.15 eV above to 0.96 eV above the 13 measured optical gaps, which excitons can lower, and differed from them by 14% in the median. Spin–orbit coupling was included in 1 of those tests."}, "notes": ["Spin–orbit coupling on In can narrow the gap by tenths of an eV or more where its p or d states form a band edge, above all a degenerate one.", "The remaining notes are on the crystal's structure and ground state.", "r²SCAN+rVV10 puts Cu's and Ag's filled d levels too high, so such a compound's gap is typically 0.6 to 1.1 eV too narrow, and can close."], "values": {"band_gap_eV": 0.9, "gap_type": "direct", "valence_top_at": "Γ", "conduction_bottom_at": "Γ", "least_direct_gap_eV": 0.9, "numerical_error_eV": 0.26, "quasiparticle_weight_at_valence_top": 0.73, "quasiparticle_weight_at_conduction_bottom": 0.77, "gap_between_the_same_states_in_HSE06_eV": 0.63, "gap_between_the_same_states_with_bare_exchange_eV": 6.7, "band_gap_with_spin_orbit_eV": null}, "measured": ["Measured on In2CuAgSe4 (alloy, I-42d): band gap 1.14 eV (film, optical absorption).", "Measured on In2CuAgSe4 (alloy, I-42d): band gap 1.09 eV (film, 300 K, optical transmission)."], "structure": {"cell": {"a": 5.921, "c": 11.774}, "sites": [["Ag", "2a", 0, 0, 0], ["Cu", "2b", 0, 0, 0.5], ["In", "4d", 0, 0.5, 0.25], ["Se", "8i", 0.2338, 0.2338, 0.3825]], "relaxed_in": "r²SCAN+rVV10", "starting_structure": "a calculated one from the Alexandria database"}, "ground_state": {"method": "r²SCAN+rVV10", "program": "dft", "energy_above_hull_meV_per_atom": 6, "band_gap_eV": 0.0, "magnetic_order": "none"}, "notes_on_the_results": {"notes": ["On 64 k-points, with the screening and the empty bands cut off at 100 eV, G₀W₀'s gap is an unconverged 0.54 eV between the final edge states. Extrapolating the mesh, from 32 and 64 points, changes that by +0.07 eV. The DFT code's own correction for the incomplete basis, taken from two further runs on that finer mesh, one without it and one with it and with the program's own choice of bands and screening cutoff, changes it by +0.30 eV. The numerical error is about ±0.26 eV, mostly from the basis. The basis's share of that error isn't measured for this crystal, but is taken as 40% of the correction, and at least 0.25 eV.", "The compact d levels of Ag and Cu converge very slowly with the basis in GW, so where they form a band edge, the gap rests on the DFT code's correction for that basis, and may be off by a few tenths of an eV.", "The gap with spin–orbit coupling isn't given. The coupling's effect is taken from r²SCAN's band edges, and without a hybrid the crystal has hardly any gap.", "As is usual, this G₀W₀ takes only the self-energy's diagonal, and linearises the quasiparticle equation. The weights Z are from the runs without the basis correction.", "The DFT code gives the quasiparticle levels and their correction for the basis, and our own scripts extrapolate them in k-points and interpolate them onto a denser mesh of k-points."]}, "run_times": {"this_property": ["G₀W₀@HSE06 quasiparticle energies with their ground state, 2 runs (8 atoms, 533 bands, 100 eV screening cutoff): 39 s (32 k-points) and 60 s (4×4×4 k-mesh) on 16 vCPUs (AMD EPYC).", "r²SCAN+rVV10 single point with band energies (8 atoms, 245 k-points, bands at 3 k-points): 16 s on 4 vCPUs (AMD EPYC).", "G₀W₀@HSE06 quasiparticle energies without the basis correction, with their ground state (8 atoms, 4×4×4 k-mesh, 533 bands, 100 eV screening cutoff): 11 min on 4 vCPUs (Intel Xeon).", "G₀W₀@HSE06 quasiparticle energies with the basis correction, with their ground state (8 atoms, 4×4×4 k-mesh, 339 bands, 100 eV screening cutoff): 4.2 min on 4 vCPUs (Intel Xeon).", "r²SCAN single point, 2 runs (8 atoms): 7 s (75 k-points) and 17 s (432 k-points) on 4 vCPUs (AMD EPYC).", "r²SCAN single point with band energies, 2 runs (8 atoms, 245 k-points): 11 s (bands at 3 k-points) and 27 s (bands at 105 k-points) on 4 vCPUs (AMD EPYC).", "r²SCAN single point with band energies (8 atoms, 245 k-points, bands at 301 k-points): 20 s on 16 vCPUs (AMD EPYC).", "Together these used 98 vCPU-minutes."]}}